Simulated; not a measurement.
{"formula": "SrLa2Fe2O7", "space_group": "I4mm", "property": "band gap", "method": {"name": "HSE06, without phonons or spin–orbit coupling", "program": "dft", "known_error": "In our tests on 44 magnetic insulators of 3d metals, HSE06 missed the measured gap, mostly an edge of absorption, by 0.7 eV on average, and was usually too wide."}, "notes": ["Whether the gap is direct is judged in the zone of the magnetic cell, which is twice as large as the crystal's primitive cell and folds its bands.", "Excitations within a partly filled d shell can absorb light far below this gap.", "The remaining notes are on the crystal's structure and ground state.", "r²SCAN+U can choose the wrong magnetic order, or give one to a crystal that really has none."], "structure": {"cell": {"a": 3.905, "c": 20.406}, "sites": [["Sr", "2a", 0, 0, 0], ["La", "2a", 0, 0, 0.177], ["La", "2a", 0, 0, 0.3654], ["Fe", "2a", 0, 0, 0.5821], ["Fe", "2a", 0, 0, 0.7787], ["O", "2a", 0, 0, 0.4805], ["O", "2a", 0, 0, 0.683], ["O", "2a", 0, 0, 0.882], ["O", "4b", 0, 0.5, 0.0903], ["O", "4b", 0, 0.5, 0.2815]], "relaxed_in": "r²SCAN+U (U = 2.5 eV on Fe)", "starting_structure": "a calculated one from the Materials Project"}, "values": {"band_gap_eV": 3.64, "gap_type": "indirect", "least_direct_gap_eV": 3.7, "sizes_of_the_largest_moments_within_atomic_spheres_μB": {"Fe": 3.93, "O": 0.1}}, "ground_state": {"method": "r²SCAN+U", "program": "dft", "energy_above_hull_meV_per_atom": 31, "band_gap_eV": 2.68, "magnetic_order": "antiferromagnetic"}, "run_times": {"this_property": ["HSE06 single point with band energies (24 atoms, 20 k-points, bands at 8 k-points, spin-polarised): 1.8 min on 16 vCPUs (AMD EPYC)."]}}